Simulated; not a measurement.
{"formula": "PbMn2I6", "space_group": "C2/m", "property": "effective masses", "method": {"name": "r²SCAN+U+rVV10 without spin–orbit coupling or phonons, as the bare bands' conductivity masses, averaged over each edge's carriers at 300 K", "program": "The DFT code and BoltzTraP2 26.3.1", "known_error": "We have no test on magnets, whose masses depend strongly on the functional and the U."}, "notes": ["A carrier's mass is the harmonic mean over directions.", "The distance to the next band is the least at one k-point, among the states within 0.1 eV of the edge.", "Spin–orbit coupling on its heavy atoms can change the masses markedly.", "The moments are held in their order, which a real crystal may have lost at 300 K. Another order, even of nearly the same energy, can halve or double a heavy mass.", "These masses can depend strongly on the U, and with the same U two codes differed by a quarter in one of our tests. Real carriers in such a crystal may hop as small polarons, which are left out.", "The remaining notes are on the crystal's structure and ground state.", "In our tests on five chlorides and bromides, the gap in r²SCAN with a U was up to 1.5 eV too narrow.", "With spin–orbit coupling a gap in r²SCAN+U+rVV10 is usually too narrow, so it needn't be nearer the real one than the gap without.", "r²SCAN+U+rVV10 can choose the wrong magnetic order, or give one to a crystal that really has none."], "caution": "The crystal's structure or ground state is in some doubt; see the notes after the results.", "values": {"electron_mass_mₑ": 0.86, "electron_masses_by_direction_mₑ": {"at 2° from c": 0.44, "along b": 0.92, "at 2° from the normal to the bc plane": 7.0}, "electron_mass_within_layers_mₑ": 0.97, "electron_density_of_states_mass_mₑ": 2.1, "effective_density_of_conduction_states_at_300_K_per_cm3": 7.7e+19, "distance_to_the_next_conduction_band_of_its_spin_eV": 0.0, "hole_mass_mₑ": 1.2, "hole_masses_by_direction_mₑ": {"at 2° from c": 0.6, "along b": 1.3, "at 2° from the normal to the bc plane": 7.6}, "hole_mass_within_layers_mₑ": 1.3, "hole_density_of_states_mass_mₑ": 2.4, "effective_density_of_valence_states_at_300_K_per_cm3": 9.1e+19, "distance_to_the_next_valence_band_of_its_spin_eV": 0.0}, "structure": {"cell": {"a": 18.371, "b": 4.25, "c": 8.753, "beta": 102.01}, "sites": [["Pb", "2a", 0, 0, 0], ["Mn", "4i", 0.3306, 0, 0.6588], ["I", "4i", 0.1775, 0, 0.1118], ["I", "4i", 0.1685, 0, 0.5738], ["I", "4i", 0.4934, 0, 0.7248]], "relaxed_in": "r²SCAN+U+rVV10 (U = 1.7 eV on Mn)", "starting_structure": "a guess, made by putting other elements into another crystal's structure, and relaxing or resizing it with learned potentials"}, "ground_state": {"method": "r²SCAN+U+rVV10", "program": "dft", "energy_above_hull_meV_per_atom": 15, "magnetic_order": "antiferromagnetic"}, "notes_on_the_results": {"notes": ["The magnetic cell is twice as large as the crystal's primitive cell. That folds the bands, so the next band can be the same one, brought from another wavevector.", "The remaining notes are on the crystal's structure and ground state.", "The ground state's band edges weren't searched for again with spin–orbit coupling, so its gap with that may be too wide."]}, "run_times": {"this_property": ["r²SCAN+U+rVV10 single point with band energies, 7 runs (18 atoms, 72 k-points, spin-polarised): from 47 s (bands at 2 k-points) to 7.2 min (bands at 320 k-points) on 16 vCPUs, summing to 23 min.", "BoltzTraP2, band interpolation and Boltzmann transport (18 atoms, 24 bands, 703 irreducible k-points): 28 s on 4 vCPUs (AMD EPYC).", "Together these used 6.2 vCPU-hours."]}}